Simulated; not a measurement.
{"formula": "Mg7Si2O8(OH)6", "space_group": "P6_3", "property": "elastic stiffness", "method": {"name": "r²SCAN, from the stresses under strains of about 1% with the atoms relaxed, at 0 K", "program": "dft", "known_error": "In our tests of r²SCAN on semiconductors and insulators without moments, the bulk modulus was typically 6% from the measured one (167 crystals), and the shear modulus 4%, mostly too high (57)."}, "notes": ["The constants are the independent ones, in Voigt's notation, with x along a and y in the plane of a and b.", "The first three moduli are a polycrystal's, as Hill's means of Reuss's and Voigt's bounds, and they give the sound speeds and the Debye temperature. The hydrostatic bulk modulus is a single crystal's, in the limit of zero pressure. The minimum conductivity is Cahill's estimate of what vibrations alone would carry in the same solid fully disordered, at high temperature, and isn't the crystal's.", "An elastically stable crystal can still have unstable vibrations.", "The remaining notes are on the crystal's structure and ground state.", "The measured crystal that matches it was made under high pressure, and may be only metastable at normal pressure.", "The gap in r²SCAN is typically 20 to 30% too narrow, by our tests."], "values": {"bulk_modulus_GPa": 105, "shear_modulus_GPa": 70.7, "young_modulus_GPa": 173, "poisson_ratio": 0.23, "elastically_stable": true, "elastic_constants_GPa": {"C11": 190, "C12": 58.3, "C13": 53.3, "C33": 242, "C44": 68.5}, "density_g_per_cm3": 2.98, "hydrostatic_bulk_modulus_GPa": 105, "bulk_modulus_bounds_GPa": [105, 106], "shear_modulus_bounds_GPa": [70.2, 71.1], "universal_anisotropy_index": 0.07, "bulk_over_shear_modulus": 1.49, "young_moduli_along_x_y_z_GPa": [166, 166, 219], "linear_compressibilities_along_x_y_z_per_TPa": [3.47, 3.47, 2.6], "longitudinal_sound_speed_km_per_s": 8.18, "transverse_sound_speed_km_per_s": 4.87, "mean_sound_speed_km_per_s": 5.39, "debye_temperature_K": 778, "minimum_lattice_thermal_conductivity_W_per_m_K": 2.3}, "measured": ["Measured: density 2.96 g/cm³ (phase A).", "Measured: density 2.96 g/cm³ (Phase A, calculated from crystal structure)."], "structure": {"cell": {"a": 7.841, "c": 9.557}, "sites": [["Mg", "2b", "1/3", "2/3", 0], ["Mg", "6c", 0.0207, 0.2442, 0.9896], ["Mg", "6c", 0.0833, 0.4555, 0.7174], ["H", "6c", 0.0271, 0.6772, 0.8651], ["H", "6c", 0.1665, 0.4567, 0.1963], ["Si", "2a", 0, 0, 0.2004], ["Si", "2b", "1/3", "2/3", 0.4284], ["O", "2a", 0, 0, 0.37], ["O", "2b", "1/3", "2/3", 0.6023], ["O", "6c", 0.0277, 0.2011, 0.6256], ["O", "6c", 0.0984, 0.476, 0.118], ["O", "6c", 0.16, 0.708, 0.3696], ["O", "6c", 0.1684, 0.7309, 0.8625]], "relaxed_in": "r²SCAN", "starting_structure": "a measured one from the Crystallography Open Database"}, "ground_state": {"method": "r²SCAN", "program": "dft", "energy_above_hull_meV_per_atom": 0, "magnetic_order": "none"}, "run_times": {"this_property": ["r²SCAN relaxation in a fixed cell for the elastic constants, 5 runs (58 atoms, 48 k-points): from 14 s (2 steps) to 86 s (5 steps) on 16 vCPUs (AMD EPYC), summing to 3.7 min."]}}